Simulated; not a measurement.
{"material": "amorphous Tm₀.₉Ba₀.₁O₁.₄₅ on 4H-SiC", "family": "amorphous insulators on GaN and silicon carbide", "design": {"channel": "4H-SiC", "host": "Tm", "guest": "Ba", "share": 0.1, "nitrogen": 0}, "what": "one periodic stack of amorphous Tm₀.₉Ba₀.₁O₁.₄₅ and 4H-SiC(0001), with two interfaces", "formula": "Ba4Tm34C120H24O67Si120", "method": "Quenched from the melt with the learned potential PET-MAD, and partly relaxed in r²SCAN (our DFT code) with the channel's inner planes held. The barriers use this stack's line-up, HSE06 edges for the channel, and dielectric-dependent PBE0 edges for the vibrating glass. The channel is two mirrored halves, whose backs are capped with hydrogen and face each other across a gap.", "check_against_measurements": {"summary": "Barriers for holes were compared with 18 photoemission values from three groups, mostly of simple oxides on GaN. A change of insulator within one group's values was 0.63 eV off, against 1.03 eV for predicting no change, but among the metal oxides alone it was hardly better than predicting no change. Barriers for electrons failed the same check (1.6 eV off, no better than no change), and oxynitrides, the interface's own dipole and the other properties are unchecked.", "properties": {"barrier for holes": {"bar": "missed, with an error in a change of 0.63 eV, where 0.5 was allowed and predicting no change gives 1.03", "least_change_taken_as_resolved": "0.65 eV"}}, "failed": {"barrier for electrons": "an error in a change of 1.63 eV, against a bar of 0.50 and 1.60 for predicting no change"}}, "known_limit": "Against 12 measured cases on GaN and SiC, ten of this method's conduction edges were within about 0.8 eV, as often high as low. MgO's was about 3 eV too low, and that of an oxide of Al and Ti 1.5 eV too high. So a change in the barrier for electrons between insulators was no better than predicting none. Where our DFT code holds a lanthanide's 4f shell in the core, it uses pslibrary's PAW files with an added f projector. That projector was set by agreement with VASP, so a repeat in VASP isn't wholly independent.", "caveats": ["The learned potential treated Tm as Lu. DFT has Tm with its 4f shell in the core, so the edges leave out any 4f levels.", "By our own rule, a cell is partly crystallised if its cations' strongest Bragg peak is over half a perfect crystal's. Glassy ones have 0.15 to 0.4 of it, and some lie between.", "The hybrid's gaps of these glasses can miss those of real films by about 2 eV either way. Silica's is 9.9 eV against a measured 8.9 (Afanas'ev and Stesmans, 2000), and MgO's barriers on GaN are 2.3 eV for holes and 0.1 for electrons, against a measured 1.2 and 2.8 (Supardan and colleagues, 2019)."], "quench_ps": 13.8, "partly_crystallised": false, "strongest_bragg_peak_of_the_cations": 0.38, "barriers_ev": {"electrons": -0.402, "holes": 2.841}, "r2scan_gap_at_one_k_point_ev": 1.564, "largest_force_left_ev_angstrom": 0.581, "structure_from_learned_potential": {"lattice_angstrom": [[9.228, 5.328, 0.0], [-9.228, 5.328, 0.0], [0.0, 0.0, 46.098]], "sites_fractional": [["Si", 0.0034, 0.499, 0.5957], ["Si", 0.1721, 0.8384, 0.5943], ["Si", 0.001, 0.9984, 0.5936], ["Si", 0.1726, 0.3384, 0.5944], ["Si", 0.3382, 0.6681, 0.5954], ["Si", 0.3345, 0.1685, 0.5943], ["Si", 0.5048, 0.4994, 0.5941], ["Si", 0.6697, 0.8327, 0.596], ["Si", 0.5048, 0.0018, 0.5941], ["Si", 0.6713, 0.3286, 0.5941], ["Si", 0.8372, 0.6657, 0.5956], ["Si", 0.8382, 0.1675, 0.5968], ["C", 0.1707, 0.6682, 0.5817], ["C", 0.3382, 0.0035, 0.5806], ["C", 0.1678, 0.1678, 0.5808], ["C", 0.339, 0.5028, 0.5807], ["C", 0.5039, 0.8339, 0.5815], ["C", 0.5038, 0.3325, 0.581], ["C", 0.6713, 0.6678, 0.5816], ["C", 0.8342, 0.9994, 0.5816], ["C", 0.6718, 0.1648, 0.5806], ["C", 0.8362, 0.4997, 0.5814], ["C", 0.0017, 0.832, 0.5808], ["C", 0.0032, 0.3334, 0.5815], ["Si", 0.1673, 0.6667, 0.5404], ["Si", 0.3342, 0.0007, 0.5398], ["Si", 0.1666, 0.167, 0.5399], ["Si", 0.3341, 0.5007, 0.5399], ["Si", 0.5007, 0.8333, 0.5402], ["Si", 0.5006, 0.3331, 0.5399], ["Si", 0.6677, 0.6672, 0.5402], ["Si", 0.8329, 1.0, 0.5403], ["Si", 0.6678, 0.1663, 0.5399], ["Si", 0.8339, 0.5002, 0.5402], ["Si", 0.9998, 0.8325, 0.5399], ["Si", 0.0001, 0.3331, 0.5404], ["C", 0.1667, 0.5, 0.5263], ["C", 0.3333, 0.8333, 0.5263], ["C", 0.1667, 1.0, 0.5263], ["C", 0.3333, 0.3333, 0.5263], ["C", 0.5, 0.6667, 0.5263], ["C", 0.5, 0.1667, 0.5263], ["C", 0.6667, 0.5, 0.5263], ["C", 0.8333, 0.8333, 0.5263], ["C", 0.6667, 1.0, 0.5263], ["C", 0.8333, 0.3333, 0.5263], ["C", 0.0, 0.6667, 0.5263], ["C", 0.0, 0.1667, 0.5263], ["Si", 0.1667, 0.5, 0.4852], ["Si", 0.3333, 0.8333, 0.4852], ["Si", 0.1667, 1.0, 0.4852], ["Si", 0.3333, 0.3333, 0.4852], ["Si", 0.5, 0.6667, 0.4852], ["Si", 0.5, 0.1667, 0.4852], ["Si", 0.6667, 0.5, 0.4852], ["Si", 0.8333, 0.8333, 0.4852], ["Si", 0.6667, 1.0, 0.4852], ["Si", 0.8333, 0.3333, 0.4852], ["Si", 0.0, 0.6667, 0.4852], ["Si", 0.0, 0.1667, 0.4852], ["C", 0.1667, 0.6667, 0.4716], ["C", 0.3333, 0.0, 0.4716], ["C", 0.1667, 0.1667, 0.4716], ["C", 0.3333, 0.5, 0.4716], ["C", 0.5, 0.8333, 0.4716], ["C", 0.5, 0.3333, 0.4716], ["C", 0.6667, 0.6667, 0.4716], ["C", 0.8333, 0.0, 0.4716], ["C", 0.6667, 0.1667, 0.4716], ["C", 0.8333, 0.5, 0.4716], ["C", 0.0, 0.8333, 0.4716], ["C", 0.0, 0.3333, 0.4716], ["Si", 0.1667, 0.6667, 0.4306], ["Si", 0.3333, 0.0, 0.4306], ["Si", 0.1667, 0.1667, 0.4306], ["Si", 0.3333, 0.5, 0.4306], ["Si", 0.5, 0.8333, 0.4306], ["Si", 0.5, 0.3333, 0.4306], ["Si", 0.6667, 0.6667, 0.4306], ["Si", 0.8333, 0.0, 0.4306], ["Si", 0.6667, 0.1667, 0.4306], ["Si", 0.8333, 0.5, 0.4306], ["Si", 0.0, 0.8333, 0.4306], ["Si", 0.0, 0.3333, 0.4306], ["C", 1.0, 0.5, 0.4171], ["C", 0.1667, 0.8333, 0.4171], ["C", 0.0, 0.0, 0.4171], ["C", 0.1667, 0.3333, 0.4171], ["C", 0.3333, 0.6667, 0.4171], ["C", 0.3333, 0.1667, 0.4171], ["C", 0.5, 0.5, 0.4171], ["C", 0.6667, 0.8333, 0.4171], ["C", 0.5, 1.0, 0.4171], ["C", 0.6667, 0.3333, 0.4171], ["C", 0.8333, 0.6667, 0.4171], ["C", 0.8333, 0.1667, 0.4171], ["Si", 1.0, 0.5, 0.376], ["Si", 0.1667, 0.8333, 0.376], ["Si", 0.0, 0.0, 0.376], ["Si", 0.1667, 0.3333, 0.376], ["Si", 0.3333, 0.6667, 0.376], ["Si", 0.3333, 0.1667, 0.376], ["Si", 0.5, 0.5, 0.376], ["Si", 0.6667, 0.8333, 0.376], ["Si", 0.5, 1.0, 0.376], ["Si", 0.6667, 0.3333, 0.376], ["Si", 0.8333, 0.6667, 0.376], ["Si", 0.8333, 0.1667, 0.376], ["C", 0.1667, 0.6667, 0.3623], ["C", 0.3333, 0.0, 0.3623], ["C", 0.1667, 0.1667, 0.3623], ["C", 0.3333, 0.5, 0.3623], ["C", 0.5, 0.8333, 0.3623], ["C", 0.5, 0.3333, 0.3623], ["C", 0.6667, 0.6667, 0.3623], ["C", 0.8333, 0.0, 0.3623], ["C", 0.6667, 0.1667, 0.3623], ["C", 0.8333, 0.5, 0.3623], ["C", 0.0, 0.8333, 0.3623], ["C", 0.0, 0.3333, 0.3623], ["H", 0.1667, 0.6667, 0.3391], ["H", 0.3333, 0.0, 0.3391], ["H", 0.1667, 0.1667, 0.3391], ["H", 0.3333, 0.5, 0.3391], ["H", 0.5, 0.8333, 0.3391], ["H", 0.5, 0.3333, 0.3391], ["H", 0.6667, 0.6667, 0.3391], ["H", 0.8333, 0.0, 0.3391], ["H", 0.6667, 0.1667, 0.3391], ["H", 0.8333, 0.5, 0.3391], ["H", 0.0, 0.8333, 0.3391], ["H", 0.0, 0.3333, 0.3391], ["Si", 0.9932, 0.5017, 0.0002], ["Si", 0.1681, 0.8376, 0.9984], ["Si", 0.9963, 0.0073, 0.9993], ["Si", 0.1652, 0.3414, 0.999], ["Si", 0.3319, 0.6719, 0.0002], ["Si", 0.3294, 0.171, 0.9976], ["Si", 0.4972, 0.5042, 0.0006], ["Si", 0.6615, 0.8372, 0.0003], ["Si", 0.4998, 0.0093, 0.0016], ["Si", 0.6619, 0.3407, 0.9996], ["Si", 0.833, 0.6732, 0.9984], ["Si", 0.8318, 0.1728, 0.0009], ["C", 0.1635, 0.6692, 0.0131], ["C", 0.3298, 0.0052, 0.0133], ["C", 0.1637, 0.1723, 0.0125], ["C", 0.3315, 0.505, 0.0138], ["C", 0.4974, 0.8379, 0.0142], ["C", 0.4947, 0.336, 0.0135], ["C", 0.6659, 0.6712, 0.0131], ["C", 0.8295, 0.0034, 0.0136], ["C", 0.6674, 0.1755, 0.0143], ["C", 0.8301, 0.5065, 0.0135], ["C", 0.0001, 0.8394, 0.0122], ["C", 0.9992, 0.3379, 0.0139], ["Si", 0.1662, 0.6673, 0.0543], ["Si", 0.3321, 0.001, 0.0542], ["Si", 0.1664, 0.1677, 0.0539], ["Si", 0.3328, 0.5005, 0.0546], ["Si", 0.4995, 0.8337, 0.0548], ["Si", 0.4988, 0.3332, 0.0543], ["Si", 0.6669, 0.6673, 0.0544], ["Si", 0.8328, 0.0004, 0.0546], ["Si", 0.6671, 0.1686, 0.0548], ["Si", 0.8327, 0.5014, 0.0544], ["Si", 0.0003, 0.8344, 0.0538], ["Si", 0.0002, 0.3341, 0.0546], ["C", 0.1667, 0.5, 0.0682], ["C", 0.3333, 0.8333, 0.0682], ["C", 0.1667, 1.0, 0.0682], ["C", 0.3333, 0.3333, 0.0682], ["C", 0.5, 0.6667, 0.0682], ["C", 0.5, 0.1667, 0.0682], ["C", 0.6667, 0.5, 0.0682], ["C", 0.8333, 0.8333, 0.0682], ["C", 0.6667, 1.0, 0.0682], ["C", 0.8333, 0.3333, 0.0682], ["C", 0.0, 0.6667, 0.0682], ["C", 0.0, 0.1667, 0.0682], ["Si", 0.1667, 0.5, 0.1092], ["Si", 0.3333, 0.8333, 0.1092], ["Si", 0.1667, 1.0, 0.1092], ["Si", 0.3333, 0.3333, 0.1092], ["Si", 0.5, 0.6667, 0.1092], ["Si", 0.5, 0.1667, 0.1092], ["Si", 0.6667, 0.5, 0.1092], ["Si", 0.8333, 0.8333, 0.1092], ["Si", 0.6667, 1.0, 0.1092], ["Si", 0.8333, 0.3333, 0.1092], ["Si", 0.0, 0.6667, 0.1092], ["Si", 0.0, 0.1667, 0.1092], ["C", 0.1667, 0.6667, 0.1229], ["C", 0.3333, 0.0, 0.1229], ["C", 0.1667, 0.1667, 0.1229], ["C", 0.3333, 0.5, 0.1229], ["C", 0.5, 0.8333, 0.1229], ["C", 0.5, 0.3333, 0.1229], ["C", 0.6667, 0.6667, 0.1229], ["C", 0.8333, 0.0, 0.1229], ["C", 0.6667, 0.1667, 0.1229], ["C", 0.8333, 0.5, 0.1229], ["C", 0.0, 0.8333, 0.1229], ["C", 0.0, 0.3333, 0.1229], ["Si", 0.1667, 0.6667, 0.1639], ["Si", 0.3333, 0.0, 0.1639], ["Si", 0.1667, 0.1667, 0.1639], ["Si", 0.3333, 0.5, 0.1639], ["Si", 0.5, 0.8333, 0.1639], ["Si", 0.5, 0.3333, 0.1639], ["Si", 0.6667, 0.6667, 0.1639], ["Si", 0.8333, 0.0, 0.1639], ["Si", 0.6667, 0.1667, 0.1639], ["Si", 0.8333, 0.5, 0.1639], ["Si", 0.0, 0.8333, 0.1639], ["Si", 0.0, 0.3333, 0.1639], ["C", 1.0, 0.5, 0.1774], ["C", 0.1667, 0.8333, 0.1774], ["C", 0.0, 0.0, 0.1774], ["C", 0.1667, 0.3333, 0.1774], ["C", 0.3333, 0.6667, 0.1774], ["C", 0.3333, 0.1667, 0.1774], ["C", 0.5, 0.5, 0.1774], ["C", 0.6667, 0.8333, 0.1774], ["C", 0.5, 1.0, 0.1774], ["C", 0.6667, 0.3333, 0.1774], ["C", 0.8333, 0.6667, 0.1774], ["C", 0.8333, 0.1667, 0.1774], ["Si", 1.0, 0.5, 0.2185], ["Si", 0.1667, 0.8333, 0.2185], ["Si", 0.0, 0.0, 0.2185], ["Si", 0.1667, 0.3333, 0.2185], ["Si", 0.3333, 0.6667, 0.2185], ["Si", 0.3333, 0.1667, 0.2185], ["Si", 0.5, 0.5, 0.2185], ["Si", 0.6667, 0.8333, 0.2185], ["Si", 0.5, 1.0, 0.2185], ["Si", 0.6667, 0.3333, 0.2185], ["Si", 0.8333, 0.6667, 0.2185], ["Si", 0.8333, 0.1667, 0.2185], ["C", 0.1667, 0.6667, 0.2322], ["C", 0.3333, 0.0, 0.2322], ["C", 0.1667, 0.1667, 0.2322], ["C", 0.3333, 0.5, 0.2322], ["C", 0.5, 0.8333, 0.2322], ["C", 0.5, 0.3333, 0.2322], ["C", 0.6667, 0.6667, 0.2322], ["C", 0.8333, 0.0, 0.2322], ["C", 0.6667, 0.1667, 0.2322], ["C", 0.8333, 0.5, 0.2322], ["C", 0.0, 0.8333, 0.2322], ["C", 0.0, 0.3333, 0.2322], ["H", 0.1667, 0.6667, 0.2554], ["H", 0.3333, 0.0, 0.2554], ["H", 0.1667, 0.1667, 0.2554], ["H", 0.3333, 0.5, 0.2554], ["H", 0.5, 0.8333, 0.2554], ["H", 0.5, 0.3333, 0.2554], ["H", 0.6667, 0.6667, 0.2554], ["H", 0.8333, 0.0, 0.2554], ["H", 0.6667, 0.1667, 0.2554], ["H", 0.8333, 0.5, 0.2554], ["H", 0.0, 0.8333, 0.2554], ["H", 0.0, 0.3333, 0.2554], ["O", 0.5403, 0.499, 0.6888], ["Tm", 0.6065, 0.5303, 0.7887], ["Tm", 0.6529, 0.6649, 0.9339], ["O", 0.6599, 0.352, 0.9647], ["Tm", 0.0269, 0.32, 0.8776], ["O", 0.6693, 0.8279, 0.6324], ["O", 0.4363, 0.6915, 0.6963], ["O", 0.0024, 0.7731, 0.746], ["O", 0.6648, 0.0162, 0.6889], ["Tm", 0.1723, 0.7955, 0.8783], ["O", 0.9542, 0.4267, 0.9069], ["O", 0.9771, 0.486, 0.9651], ["O", 0.5121, 0.4958, 0.6298], ["O", 0.0755, 0.1848, 0.8461], ["Tm", 0.9335, 0.9735, 0.8708], ["Tm", 0.7788, 0.3005, 0.9376], ["O", 0.7959, 0.0651, 0.7707], ["Tm", 0.3685, 0.5145, 0.6594], ["O", 0.907, 0.1179, 0.8955], ["O", 0.3568, 0.4186, 0.7416], ["O", 0.9964, 0.9921, 0.6291], ["Tm", 0.4261, 0.2926, 0.7116], ["O", 0.3483, 0.9482, 0.8569], ["Tm", 0.8217, 0.0233, 0.7199], ["Tm", 0.3602, 0.0076, 0.7727], ["O", 0.6742, 0.314, 0.6293], ["O", 0.6516, 0.8354, 0.9644], ["O", 0.9073, 0.4243, 0.7888], ["O", 0.0837, 0.1179, 0.7434], ["Ba", 0.7241, 0.281, 0.7471], ["O", 0.7558, 0.787, 0.7095], ["Tm", 0.5452, 0.6252, 0.7266], ["O", 0.8375, 0.6645, 0.6321], ["O", 0.4655, 0.74, 0.8419], ["O", 0.514, 0.9953, 0.8028], ["Tm", 0.1457, 0.5268, 0.9358], ["Ba", 0.9559, 0.8632, 0.7903], ["O", 0.2924, 0.8219, 0.6768], ["O", 0.5659, 0.7908, 0.9097], ["O", 0.8053, 0.9692, 0.83], ["O", 0.2225, 0.0481, 0.7985], ["Tm", 0.0667, 0.6784, 0.658], ["Tm", 0.0202, 0.8687, 0.9383], ["O", 0.169, 0.8343, 0.9628], ["Tm", 0.1413, 0.1693, 0.6566], ["O", 0.0998, 0.9364, 0.8907], ["Tm", 0.7787, 0.2423, 0.6694], ["Tm", 0.4498, 0.8655, 0.9366], ["O", 0.1237, 0.3456, 0.7827], ["O", 0.2849, 0.758, 0.7772], ["O", 0.6695, 0.5096, 0.7452], ["Tm", 0.418, 0.6241, 0.8837], ["Tm", 0.3755, 0.0477, 0.6595], ["O", 0.3515, 0.67, 0.6311], ["Tm", 0.1213, 0.5384, 0.774], ["Ba", 0.6303, 0.0414, 0.8647], ["O", 0.4945, 0.5096, 0.9649], ["Tm", 0.7963, 0.0078, 0.9343], ["O", 0.1055, 0.6646, 0.8396], ["Tm", 0.2981, 0.7574, 0.7194], ["Tm", 0.6416, 0.8952, 0.7971], ["O", 0.8988, 0.2501, 0.7111], ["Tm", 0.9397, 0.2026, 0.8092], ["Tm", 0.8467, 0.6403, 0.7169], ["O", 0.7835, 0.6061, 0.8166], ["O", 0.0038, 0.5004, 0.6307], ["O", 0.3223, 0.182, 0.9624], ["O", 0.5065, 0.5004, 0.9044], ["O", 0.8418, 0.17, 0.6321], ["O", 0.8359, 0.6874, 0.9623], ["O", 0.8376, 0.1772, 0.9652], ["O", 0.9716, 0.0412, 0.6873], ["Tm", 0.8505, 0.8506, 0.6612], ["O", 0.5641, 0.2389, 0.6836], ["O", 0.6493, 0.0849, 0.9177], ["Tm", 0.5157, 0.8529, 0.6602], ["O", 0.8474, 0.4903, 0.6845], ["O", 0.5059, 0.0017, 0.6299], ["O", 0.3237, 0.1686, 0.6299], ["O", 0.6004, 0.7139, 0.7723], ["Tm", 0.8924, 0.4995, 0.8289], ["Tm", 0.1088, 0.9619, 0.7168], ["O", 0.1777, 0.8548, 0.6293], ["O", 0.9933, 0.7937, 0.6843], ["O", 0.5042, 0.0199, 0.9673], ["O", 0.2627, 0.1143, 0.6872], ["O", 0.2992, 0.9472, 0.7302], ["O", 0.8379, 0.8433, 0.9119], ["O", 0.9837, 0.0102, 0.9632], ["O", 0.8732, 0.2973, 0.8437], ["O", 0.192, 0.3527, 0.6297], ["O", 0.2351, 0.3471, 0.6872], ["Ba", 0.3227, 0.1874, 0.8486], ["O", 0.445, 0.218, 0.7554], ["Tm", 0.3321, 0.8036, 0.8229], ["Tm", 0.1213, 0.3298, 0.7242], ["Tm", 0.6656, 0.461, 0.6573], ["O", 0.1358, 0.5419, 0.73], ["O", 0.2267, 0.4288, 0.9025], ["O", 0.3307, 0.6764, 0.9644], ["Tm", 0.3406, 0.354, 0.9365], ["Tm", 0.2729, 0.2585, 0.7763], ["O", 0.1754, 0.3627, 0.9631], ["O", 0.4234, 0.3737, 0.8098], ["O", 0.2739, 0.7185, 0.906]]}, "structure_after_r2scan": {"lattice_angstrom": [[9.228, 5.328, 0.0], [-9.228, 5.328, 0.0], [0.0, 0.0, 46.098]], "sites_fractional": [["Si", 0.0005, 0.4971, 0.5952], ["Si", 0.1701, 0.8376, 0.5938], ["Si", 0.9972, 0.9966, 0.594], ["Si", 0.17, 0.3359, 0.5935], ["Si", 0.334, 0.6658, 0.5951], ["Si", 0.3315, 0.1674, 0.5941], ["Si", 0.5017, 0.4985, 0.5938], ["Si", 0.6644, 0.8299, 0.5955], ["Si", 0.5022, 0.9997, 0.5945], ["Si", 0.6681, 0.3259, 0.5939], ["Si", 0.8331, 0.6639, 0.5954], ["Si", 0.8365, 0.1653, 0.5964], ["C", 0.1678, 0.6671, 0.5816], ["C", 0.3368, 0.0028, 0.5808], ["C", 0.1645, 0.1649, 0.5807], ["C", 0.3364, 0.5016, 0.5805], ["C", 0.5, 0.8321, 0.5815], ["C", 0.5013, 0.3313, 0.581], ["C", 0.6682, 0.6663, 0.5814], ["C", 0.8312, 0.9969, 0.5816], ["C", 0.6694, 0.1625, 0.5808], ["C", 0.8331, 0.4978, 0.5814], ["C", 0.9993, 0.831, 0.5811], ["C", 0.001, 0.332, 0.5812], ["Si", 0.1669, 0.6665, 0.5403], ["Si", 0.3343, 0.0007, 0.5398], ["Si", 0.1659, 0.1661, 0.5398], ["Si", 0.3339, 0.5007, 0.5398], ["Si", 0.5, 0.8331, 0.5402], ["Si", 0.5001, 0.3328, 0.5399], ["Si", 0.6672, 0.6669, 0.5401], ["Si", 0.8325, 0.9995, 0.5403], ["Si", 0.6674, 0.1657, 0.54], ["Si", 0.8333, 0.4999, 0.5402], ["Si", 0.9993, 0.8324, 0.54], ["Si", 0.9997, 0.3328, 0.5402], ["C", 0.1667, 0.5, 0.5263], ["C", 0.3333, 0.8333, 0.5263], ["C", 0.1667, 1.0, 0.5263], ["C", 0.3333, 0.3333, 0.5263], ["C", 0.5, 0.6667, 0.5263], ["C", 0.5, 0.1667, 0.5263], ["C", 0.6667, 0.5, 0.5263], ["C", 0.8333, 0.8333, 0.5263], ["C", 0.6667, 1.0, 0.5263], ["C", 0.8333, 0.3333, 0.5263], ["C", 0.0, 0.6667, 0.5263], ["C", 0.0, 0.1667, 0.5263], ["Si", 0.1667, 0.5, 0.4852], ["Si", 0.3333, 0.8333, 0.4852], ["Si", 0.1667, 1.0, 0.4852], ["Si", 0.3333, 0.3333, 0.4852], ["Si", 0.5, 0.6667, 0.4852], ["Si", 0.5, 0.1667, 0.4852], ["Si", 0.6667, 0.5, 0.4852], ["Si", 0.8333, 0.8333, 0.4852], ["Si", 0.6667, 1.0, 0.4852], ["Si", 0.8333, 0.3333, 0.4852], ["Si", 0.0, 0.6667, 0.4852], ["Si", 0.0, 0.1667, 0.4852], ["C", 0.1667, 0.6667, 0.4716], ["C", 0.3333, 0.0, 0.4716], ["C", 0.1667, 0.1667, 0.4716], ["C", 0.3333, 0.5, 0.4716], ["C", 0.5, 0.8333, 0.4716], ["C", 0.5, 0.3333, 0.4716], ["C", 0.6667, 0.6667, 0.4716], ["C", 0.8333, 0.0, 0.4716], ["C", 0.6667, 0.1667, 0.4716], ["C", 0.8333, 0.5, 0.4716], ["C", 0.0, 0.8333, 0.4716], ["C", 0.0, 0.3333, 0.4716], ["Si", 0.1667, 0.6667, 0.4306], ["Si", 0.3333, 0.0, 0.4306], ["Si", 0.1667, 0.1667, 0.4306], ["Si", 0.3333, 0.5, 0.4306], ["Si", 0.5, 0.8333, 0.4306], ["Si", 0.5, 0.3333, 0.4306], ["Si", 0.6667, 0.6667, 0.4306], ["Si", 0.8333, 0.0, 0.4306], ["Si", 0.6667, 0.1667, 0.4306], ["Si", 0.8333, 0.5, 0.4306], ["Si", 0.0, 0.8333, 0.4306], ["Si", 0.0, 0.3333, 0.4306], ["C", 1.0, 0.5, 0.4171], ["C", 0.1667, 0.8333, 0.4171], ["C", 0.0, 0.0, 0.4171], ["C", 0.1667, 0.3333, 0.4171], ["C", 0.3333, 0.6667, 0.4171], ["C", 0.3333, 0.1667, 0.4171], ["C", 0.5, 0.5, 0.4171], ["C", 0.6667, 0.8333, 0.4171], ["C", 0.5, 1.0, 0.4171], ["C", 0.6667, 0.3333, 0.4171], ["C", 0.8333, 0.6667, 0.4171], ["C", 0.8333, 0.1667, 0.4171], ["Si", 1.0, 0.5, 0.376], ["Si", 0.1667, 0.8333, 0.376], ["Si", 0.0, 0.0, 0.376], ["Si", 0.1667, 0.3333, 0.376], ["Si", 0.3333, 0.6667, 0.376], ["Si", 0.3333, 0.1667, 0.376], ["Si", 0.5, 0.5, 0.376], ["Si", 0.6667, 0.8333, 0.376], ["Si", 0.5, 1.0, 0.376], ["Si", 0.6667, 0.3333, 0.376], ["Si", 0.8333, 0.6667, 0.376], ["Si", 0.8333, 0.1667, 0.376], ["C", 0.1667, 0.6667, 0.3623], ["C", 0.3333, 0.0, 0.3623], ["C", 0.1667, 0.1667, 0.3623], ["C", 0.3333, 0.5, 0.3623], ["C", 0.5, 0.8333, 0.3623], ["C", 0.5, 0.3333, 0.3623], ["C", 0.6667, 0.6667, 0.3623], ["C", 0.8333, 0.0, 0.3623], ["C", 0.6667, 0.1667, 0.3623], ["C", 0.8333, 0.5, 0.3623], ["C", 0.0, 0.8333, 0.3623], ["C", 0.0, 0.3333, 0.3623], ["H", 0.1667, 0.6667, 0.3391], ["H", 0.3333, 0.0, 0.3391], ["H", 0.1667, 0.1667, 0.3391], ["H", 0.3333, 0.5, 0.3391], ["H", 0.5, 0.8333, 0.3391], ["H", 0.5, 0.3333, 0.3391], ["H", 0.6667, 0.6667, 0.3391], ["H", 0.8333, 0.0, 0.3391], ["H", 0.6667, 0.1667, 0.3391], ["H", 0.8333, 0.5, 0.3391], ["H", 0.0, 0.8333, 0.3391], ["H", 0.0, 0.3333, 0.3391], ["Si", 0.9917, 0.497, 0.9999], ["Si", 0.1683, 0.8321, 0.9986], ["Si", 0.9953, 0.0041, 0.9999], ["Si", 0.1648, 0.3362, 0.9996], ["Si", 0.3292, 0.6656, 0.0005], ["Si", 0.3272, 0.1644, 0.9984], ["Si", 0.4956, 0.4993, 0.0009], ["Si", 0.6588, 0.8321, 0.0002], ["Si", 0.498, 0.0052, 0.001], ["Si", 0.6603, 0.3366, 0.9995], ["Si", 0.8321, 0.6689, 0.9988], ["Si", 0.8312, 0.1688, 0.0011], ["C", 0.1616, 0.664, 0.0131], ["C", 0.3292, 0.0005, 0.0135], ["C", 0.1628, 0.1682, 0.0129], ["C", 0.3307, 0.5007, 0.014], ["C", 0.4954, 0.8339, 0.0138], ["C", 0.4934, 0.3317, 0.0134], ["C", 0.6645, 0.6675, 0.0129], ["C", 0.8275, 0.999, 0.0134], ["C", 0.6661, 0.1715, 0.0138], ["C", 0.8292, 0.5024, 0.0133], ["C", 1.0, 0.8364, 0.012], ["C", 0.9985, 0.3342, 0.0137], ["Si", 0.1656, 0.6662, 0.0543], ["Si", 0.3322, 0.0001, 0.0543], ["Si", 0.1662, 0.167, 0.0542], ["Si", 0.3326, 0.4998, 0.0547], ["Si", 0.4991, 0.8332, 0.0547], ["Si", 0.4986, 0.3324, 0.0544], ["Si", 0.6665, 0.6667, 0.0544], ["Si", 0.8321, 0.9996, 0.0546], ["Si", 0.6667, 0.168, 0.0546], ["Si", 0.8326, 0.5005, 0.0543], ["Si", 0.0004, 0.8339, 0.0539], ["Si", 0.0001, 0.3336, 0.0546], ["C", 0.1667, 0.5, 0.0682], ["C", 0.3333, 0.8333, 0.0682], ["C", 0.1667, 1.0, 0.0682], ["C", 0.3333, 0.3333, 0.0682], ["C", 0.5, 0.6667, 0.0682], ["C", 0.5, 0.1667, 0.0682], ["C", 0.6667, 0.5, 0.0682], ["C", 0.8333, 0.8333, 0.0682], ["C", 0.6667, 1.0, 0.0682], ["C", 0.8333, 0.3333, 0.0682], ["C", 0.0, 0.6667, 0.0682], ["C", 0.0, 0.1667, 0.0682], ["Si", 0.1667, 0.5, 0.1092], ["Si", 0.3333, 0.8333, 0.1092], ["Si", 0.1667, 1.0, 0.1092], ["Si", 0.3333, 0.3333, 0.1092], ["Si", 0.5, 0.6667, 0.1092], ["Si", 0.5, 0.1667, 0.1092], ["Si", 0.6667, 0.5, 0.1092], ["Si", 0.8333, 0.8333, 0.1092], ["Si", 0.6667, 1.0, 0.1092], ["Si", 0.8333, 0.3333, 0.1092], ["Si", 0.0, 0.6667, 0.1092], ["Si", 0.0, 0.1667, 0.1092], ["C", 0.1667, 0.6667, 0.1229], ["C", 0.3333, 0.0, 0.1229], ["C", 0.1667, 0.1667, 0.1229], ["C", 0.3333, 0.5, 0.1229], ["C", 0.5, 0.8333, 0.1229], ["C", 0.5, 0.3333, 0.1229], ["C", 0.6667, 0.6667, 0.1229], ["C", 0.8333, 0.0, 0.1229], ["C", 0.6667, 0.1667, 0.1229], ["C", 0.8333, 0.5, 0.1229], ["C", 0.0, 0.8333, 0.1229], ["C", 0.0, 0.3333, 0.1229], ["Si", 0.1667, 0.6667, 0.1639], ["Si", 0.3333, 0.0, 0.1639], ["Si", 0.1667, 0.1667, 0.1639], ["Si", 0.3333, 0.5, 0.1639], ["Si", 0.5, 0.8333, 0.1639], ["Si", 0.5, 0.3333, 0.1639], ["Si", 0.6667, 0.6667, 0.1639], ["Si", 0.8333, 0.0, 0.1639], ["Si", 0.6667, 0.1667, 0.1639], ["Si", 0.8333, 0.5, 0.1639], ["Si", 0.0, 0.8333, 0.1639], ["Si", 0.0, 0.3333, 0.1639], ["C", 1.0, 0.5, 0.1774], ["C", 0.1667, 0.8333, 0.1774], ["C", 0.0, 0.0, 0.1774], ["C", 0.1667, 0.3333, 0.1774], ["C", 0.3333, 0.6667, 0.1774], ["C", 0.3333, 0.1667, 0.1774], ["C", 0.5, 0.5, 0.1774], ["C", 0.6667, 0.8333, 0.1774], ["C", 0.5, 1.0, 0.1774], ["C", 0.6667, 0.3333, 0.1774], ["C", 0.8333, 0.6667, 0.1774], ["C", 0.8333, 0.1667, 0.1774], ["Si", 1.0, 0.5, 0.2185], ["Si", 0.1667, 0.8333, 0.2185], ["Si", 0.0, 0.0, 0.2185], ["Si", 0.1667, 0.3333, 0.2185], ["Si", 0.3333, 0.6667, 0.2185], ["Si", 0.3333, 0.1667, 0.2185], ["Si", 0.5, 0.5, 0.2185], ["Si", 0.6667, 0.8333, 0.2185], ["Si", 0.5, 1.0, 0.2185], ["Si", 0.6667, 0.3333, 0.2185], ["Si", 0.8333, 0.6667, 0.2185], ["Si", 0.8333, 0.1667, 0.2185], ["C", 0.1667, 0.6667, 0.2322], ["C", 0.3333, 0.0, 0.2322], ["C", 0.1667, 0.1667, 0.2322], ["C", 0.3333, 0.5, 0.2322], ["C", 0.5, 0.8333, 0.2322], ["C", 0.5, 0.3333, 0.2322], ["C", 0.6667, 0.6667, 0.2322], ["C", 0.8333, 0.0, 0.2322], ["C", 0.6667, 0.1667, 0.2322], ["C", 0.8333, 0.5, 0.2322], ["C", 0.0, 0.8333, 0.2322], ["C", 0.0, 0.3333, 0.2322], ["H", 0.1667, 0.6667, 0.2554], ["H", 0.3333, 0.0, 0.2554], ["H", 0.1667, 0.1667, 0.2554], ["H", 0.3333, 0.5, 0.2554], ["H", 0.5, 0.8333, 0.2554], ["H", 0.5, 0.3333, 0.2554], ["H", 0.6667, 0.6667, 0.2554], ["H", 0.8333, 0.0, 0.2554], ["H", 0.6667, 0.1667, 0.2554], ["H", 0.8333, 0.5, 0.2554], ["H", 0.0, 0.8333, 0.2554], ["H", 0.0, 0.3333, 0.2554], ["O", 0.5115, 0.4628, 0.6885], ["Tm", 0.57, 0.4613, 0.7848], ["Tm", 0.6518, 0.6523, 0.9343], ["O", 0.6566, 0.3458, 0.9643], ["Tm", 0.0228, 0.2915, 0.8769], ["O", 0.6548, 0.8216, 0.6318], ["O", 0.4119, 0.6775, 0.6969], ["O", 0.032, 0.7316, 0.7371], ["O", 0.6898, 0.9867, 0.684], ["Tm", 0.17, 0.777, 0.8827], ["O", 0.9523, 0.4059, 0.9053], ["O", 0.9752, 0.4778, 0.9644], ["O", 0.5072, 0.4959, 0.6295], ["O", 0.0669, 0.144, 0.8462], ["Tm", 0.9285, 0.9403, 0.8713], ["Tm", 0.7762, 0.2909, 0.938], ["O", 0.7684, 0.0115, 0.7729], ["Tm", 0.3524, 0.5049, 0.6589], ["O", 0.9006, 0.0904, 0.8943], ["O", 0.3381, 0.3599, 0.7424], ["O", 0.9895, 0.992, 0.6299], ["Tm", 0.46, 0.2705, 0.716], ["O", 0.3489, 0.9328, 0.862], ["Tm", 0.8073, 0.9954, 0.7236], ["Tm", 0.4077, 0.0106, 0.774], ["O", 0.6672, 0.3078, 0.6293], ["O", 0.6453, 0.8268, 0.9636], ["O", 0.9617, 0.4535, 0.7911], ["O", 0.0592, 0.0503, 0.7489], ["Ba", 0.788, 0.3265, 0.7502], ["O", 0.7333, 0.7664, 0.7118], ["Tm", 0.5156, 0.5945, 0.7254], ["O", 0.8302, 0.6602, 0.6321], ["O", 0.4306, 0.7024, 0.8399], ["O", 0.5244, 0.9709, 0.8088], ["Tm", 0.144, 0.5059, 0.9365], ["Ba", 0.9745, 0.806, 0.7862], ["O", 0.2598, 0.8183, 0.6807], ["O", 0.5681, 0.7772, 0.9076], ["O", 0.7957, 0.9136, 0.8308], ["O", 0.2399, 0.0012, 0.8002], ["Tm", 0.046, 0.6774, 0.6559], ["Tm", 0.0235, 0.8655, 0.9405], ["O", 0.1703, 0.8239, 0.9629], ["Tm", 0.139, 0.17, 0.6568], ["O", 0.1052, 0.9267, 0.8934], ["Tm", 0.7732, 0.2237, 0.6697], ["Tm", 0.4557, 0.8497, 0.9379], ["O", 0.102, 0.284, 0.7839], ["O", 0.2945, 0.7504, 0.7765], ["O", 0.6572, 0.4866, 0.7399], ["Tm", 0.4115, 0.6036, 0.8834], ["Tm", 0.3614, 0.0383, 0.6584], ["O", 0.3438, 0.6668, 0.6312], ["Tm", 0.1707, 0.5111, 0.7798], ["Ba", 0.6272, 0.0104, 0.8664], ["O", 0.4911, 0.5006, 0.965], ["Tm", 0.8016, 0.0007, 0.9351], ["O", 0.0883, 0.6659, 0.8425], ["Tm", 0.2462, 0.7361, 0.7239], ["Tm", 0.6153, 0.8325, 0.8002], ["O", 0.8793, 0.2228, 0.7154], ["Tm", 0.9216, 0.1409, 0.8101], ["Tm", 0.8367, 0.6321, 0.7133], ["O", 0.7574, 0.5398, 0.8109], ["O", 0.0005, 0.4987, 0.6303], ["O", 0.3145, 0.1654, 0.9629], ["O", 0.5065, 0.4845, 0.9045], ["O", 0.8415, 0.1644, 0.6317], ["O", 0.8356, 0.6824, 0.9627], ["O", 0.8377, 0.1709, 0.9652], ["O", 0.9809, 0.0468, 0.692], ["Tm", 0.8328, 0.8703, 0.662], ["O", 0.5658, 0.2048, 0.6842], ["O", 0.6536, 0.0744, 0.9181], ["Tm", 0.4982, 0.8403, 0.661], ["O", 0.8398, 0.4832, 0.6834], ["O", 0.4994, 0.996, 0.6307], ["O", 0.3195, 0.1679, 0.6299], ["O", 0.5535, 0.6506, 0.7728], ["Tm", 0.8911, 0.4748, 0.8303], ["Tm", 0.1141, 0.9521, 0.7138], ["O", 0.1782, 0.856, 0.6291], ["O", 0.9693, 0.7946, 0.6819], ["O", 0.5002, 0.0119, 0.9665], ["O", 0.2715, 0.1299, 0.6889], ["O", 0.3177, 0.9665, 0.7327], ["O", 0.8396, 0.8257, 0.9128], ["O", 0.9818, 0.0072, 0.9637], ["O", 0.8708, 0.2641, 0.8412], ["O", 0.1895, 0.3467, 0.6285], ["O", 0.1866, 0.3515, 0.6842], ["Ba", 0.3211, 0.1681, 0.8526], ["O", 0.4921, 0.2319, 0.7646], ["Tm", 0.3158, 0.8024, 0.824], ["Tm", 0.1083, 0.2892, 0.7242], ["Tm", 0.6563, 0.4568, 0.6553], ["O", 0.1425, 0.5028, 0.7367], ["O", 0.2221, 0.4022, 0.9019], ["O", 0.3258, 0.6623, 0.9646], ["Tm", 0.34, 0.3383, 0.9374], ["Tm", 0.25, 0.2024, 0.7779], ["O", 0.1759, 0.3514, 0.9634], ["O", 0.3885, 0.336, 0.8117], ["O", 0.2784, 0.6928, 0.9068]]}, "definitions": "The barrier for holes is the channel's valence edge less the insulator's, and that for electrons is the insulator's conduction edge less the channel's. By our own rule, the glass's valence edge passes over one filled level for every 20 anions, which in oxides usually puts it 0.2 to 0.7 eV under the highest, and with nitrogen can put it further. Its conduction edge passes over up to as many empty levels that are spread over fewer than ten atoms.", "run_times": ["r²SCAN and HSE06 on the channel's crystal in our DFT code (8 atoms): 8 s on 16 vCPUs (Intel Xeon).", "melt, quench and vibrations of the glass with PET-MAD, 6 runs (98 atoms): 1,372 to 1,481 s each on 4 vCPUs (AMD EPYC).", "r²SCAN relaxation of the glass in our DFT code, 6 runs (98 atoms): 196 to 450 s each on 16 vCPUs (AMD EPYC).", "levels of the glass in our DFT code, once with HSE06 and twice with dielectric-dependent PBE0, 6 runs (98 atoms): 214 to 361 s each on 16 vCPUs (AMD EPYC).", "melt and quench of the insulator on the channel with PET-MAD, 10 runs (273 atoms): 644 to 1,509 s each on 16 vCPUs (AMD EPYC, Intel Xeon).", "r²SCAN relaxation of the stack in our DFT code, 10 runs (369 atoms): 241 to 536 s each on 16 vCPUs (AMD EPYC)."]}